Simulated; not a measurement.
{"formula": "Pb2ScPaO6", "space_group": "C2/m", "property": "band gap", "method": {"name": "HSE06, without phonons or spin–orbit coupling, but for the values that name the coupling", "program": "dft", "known_error": "In our three tests on gaps that end in an empty f level, HSE06 without spin–orbit coupling lay 0 to 1.1 eV above the measured optical gap."}, "notes": ["The change that spin–orbit coupling makes to the gap is from HSE06 made self-consistent with it.", "Coordinates of k are in the reciprocal axes of the conventional cell.", "The remaining notes are on the crystal's structure and ground state.", "Few compounds of Pa have been made, so a missing competing phase is likelier than usual."], "structure": {"cell": {"a": 10.106, "b": 5.938, "c": 6.091, "beta": 125.39}, "sites": [["Pb", "4i", 0.2548, 0, 0.7924], ["Sc", "2a", 0, 0, 0], ["Pa", "2d", 0, 0.5, 0.5], ["O", "4i", 0.2495, 0, 0.328], ["O", "8j", 0.0566, 0.2471, 0.8136]], "relaxed_in": "r²SCAN", "starting_structure": "a calculated one from the Alexandria database"}, "values": {"band_gap_eV": 2.93, "gap_type": "indirect", "valence_top_at": "zone-boundary point k = (0.5, 0.5, −0.5)", "conduction_bottom_at": "zone-boundary point k = (1, 0, 0)", "least_direct_gap_eV": 3.01, "least_direct_gap_at": "zone-boundary point k = (1, 0, 0)", "band_gap_with_spin_orbit_eV": 2.62, "least_direct_gap_with_spin_orbit_eV": 2.71}, "ground_state": {"method": "r²SCAN", "program": "dft", "energy_above_hull_meV_per_atom": 66, "band_gap_eV": 2.32, "band_gap_with_spin_orbit_eV": 1.99, "magnetic_order": "none"}, "run_times": {"this_property": ["HSE06 single point with band energies, 2 runs (10 atoms): 34 s (4×4×4 k-mesh, bands at 1 k-point) and 35 s (3×3×3 k-mesh, bands at 2 k-points) on 16 vCPUs (Intel Xeon).", "HSE06+SOC single point with band energies (10 atoms, 3×3×3 k-mesh, bands at 2 k-points): 2.5 min on 16 vCPUs (Intel Xeon).", "Together these used 58 vCPU-minutes."]}}